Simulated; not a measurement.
{"material": "amorphous Ti₆₄Ge₃₆ oxide", "family": "optical oxide films and glasses", "design": {"base": "Ge", "second": "Ti", "second_percent": 64, "third": null, "third_percent": 0, "fourth": null, "fourth_percent": 0}, "nominal_atomic_percent": {"Ge": 12.0, "O": 66.67, "Ti": 21.33}, "method": "One cell of this glass, which learned potentials quenched from the melt and DFT then relaxed. One cell's values scatter about the glass's. Springs kept the hot anions from pairing. So fast a quench leaves more disorder than a real glass has, and the composition may really crystallise or unmix. VASP then calculated the cells in r²SCAN+rVV10 at one k-point, without spin. A cell counts as relaxed if no force is over 0.15 eV/Å. A learned potential proposes how the ions follow a strain or a field, and directions in which it slides are pinned. That can leave one cell's modulus a fifth too high. The moduli are Voigt's averages, an upper bound. Neighbours are counted within 1.32 times the cation's usual distance to its three nearest anions, and their means are over the cations. The mean bond length averages each kind of bond's median. The formation energy is from the elements' crystals and molecules, whose runs had their own cutoff and k-meshes, with no correction. The electrons' responses are plain r²SCAN's. The spectrum is of independent electrons on a finer mesh, with the empty bands raised by HSE06's shift. Tauc's line is fitted where α is 30,000 to 200,000 per cm, and no gap is given where it ends well below the cells' lowest transitions. The index is at 633 nm, from ε∞ in a finite field, with that spectrum's dispersion.", "check_against_measurements": {"summary": "Against measurements on dense films and bulk glasses of oxides and oxynitrides, this method's mean error, and its root-mean-square error in a change, were: density 1% low and 5% (45 cases); Young's modulus 18% low and 21% (29 cases); index 1% high and 3% (34 cases); dielectric constant κ 3% low and 37% (76 cases); Tauc gap 13% low and 23% (31 cases, and 1 with no value). Over amorphous materials of all sorts, they were 1% high and 2% for 50 bond lengths, and 1% high and 13% for 53 coordination numbers. No formation energy or thermal conductivity was compared.", "properties": {"density": {"bar": "met", "least_change_taken_as_resolved": "12%"}, "Young's modulus": {"bar": "missed, with an error in a change of 21% (23% among films), against a bar of 11% and 64% for predicting no change", "least_change_taken_as_resolved": "26%"}, "refractive index": {"bar": "missed, with an error in a change of 4.1% among films, against a bar of 3.5% and 19% for predicting no change", "least_change_taken_as_resolved": "7%"}, "dielectric constant κ": {"bar": "missed, with an error in a change of 37% (45% among films), against a bar of 15% and 90% for predicting no change", "least_change_taken_as_resolved": "57%"}, "Tauc gap": {"bar": "missed, with an error in a change of 23%, against a bar of 9% and 39% for predicting no change", "least_change_taken_as_resolved": "26%"}, "mean bond length": {"bar": "missed, with an error in a change of 2.7% among films, against a bar of 2% and 22% for predicting no change", "least_change_taken_as_resolved": "4%"}, "mean coordination number": {"bar": "missed, with an error in a change of 13% (15% among films), against a bar of 10% and 69% for predicting no change", "least_change_taken_as_resolved": "17%"}}}, "atoms_in_the_cell": {"Ge": 12, "O": 66, "Ti": 21}, "density_g_per_cm3": 3.881, "youngs_modulus_gpa": 90.565, "mean_coordination": 4.848, "mean_bond_length_angstrom": 1.867, "formation_energy_ev_per_atom": -2.706, "static_dielectric_constant": 15.549, "refractive_index": 2.103, "tauc_gap_ev": 4.251, "bulk_modulus_gpa": 65.271, "shear_modulus_gpa": 35.691, "electronic_dielectric_constant": 4.217, "hse06_gap_between_levels_at_gamma_ev": 4.412, "failures": [], "structure_from_the_learned_potential": {"cubic_cell_side_angstrom": 10.829, "positions_angstrom": {"Ge": [[1.404, 2.134, 8.566], [8.486, 7.067, 2.192], [9.614, 5.138, 9.398], [0.021, 7.228, 0.205], [0.802, 4.56, 3.237], [4.488, 5.411, 8.342], [7.955, 0.707, 10.248], [8.921, 10.574, 5.363], [8.61, 2.426, 3.724], [7.955, 4.911, 5.548], [5.939, 7.84, 9.36], [5.524, 1.122, 3.566]], "O": [[9.59, 6.861, 9.817], [7.13, 0.34, 0.891], [2.602, 9.154, 9.736], [3.195, 4.891, 9.392], [4.294, 8.18, 1.389], [1.818, 5.378, 6.25], [10.734, 8.789, 8.116], [3.133, 3.318, 0.943], [2.49, 9.686, 6.765], [7.373, 7.92, 8.427], [0.7, 2.78, 7.092], [0.76, 4.074, 1.6], [4.609, 10.756, 7.854], [3.192, 10.357, 1.812], [2.358, 2.156, 3.23], [1.055, 0.558, 5.252], [3.125, 2.192, 8.614], [5.437, 9.376, 10.04], [0.244, 5.124, 8.412], [1.122, 9.447, 3.096], [1.032, 1.048, 1.129], [3.921, 0.743, 10.637], [7.221, 1.469, 3.252], [6.763, 1.717, 9.392], [6.018, 6.734, 10.704], [2.555, 4.824, 3.6], [7.286, 5.855, 2.051], [8.339, 4.112, 4.034], [5.844, 7.772, 3.408], [0.446, 6.176, 3.865], [3.109, 2.573, 5.859], [5.502, 8.883, 5.871], [5.381, 2.456, 7.57], [8.627, 8.038, 6.294], [4.638, 1.93, 2.293], [7.061, 3.65, 6.38], [9.587, 2.475, 2.301], [8.556, 4.225, 8.375], [8.539, 10.534, 7.054], [10.086, 6.734, 1.694], [5.114, 3.539, 4.162], [5.196, 0.991, 5.285], [9.408, 1.633, 10.438], [5.625, 10.289, 2.925], [0.967, 3.098, 10.012], [3.358, 10.074, 4.446], [7.701, 8.517, 1.565], [5.943, 4.627, 8.995], [6.827, 6.23, 5.486], [4.656, 7.142, 8.35], [4.643, 5.238, 1.93], [8.504, 10.033, 9.595], [0.921, 0.484, 8.705], [9.23, 1.444, 5.032], [9.455, 10.483, 2.286], [7.677, 9.805, 4.369], [9.507, 4.296, 0.077], [4.397, 4.868, 6.689], [1.062, 7.825, 5.546], [10.274, 9.483, 5.036], [8.674, 7.363, 3.918], [0.252, 8.948, 0.349], [9.583, 5.538, 6.02], [3.322, 7.549, 4.034], [0.309, 3.55, 4.611], [1.43, 6.218, 0.102]], "Ti": [[5.676, 6.671, 1.641], [2.094, 4.473, 10.742], [4.673, 1.302, 8.924], [7.632, 10.185, 2.313], [10.322, 2.77, 0.69], [4.781, 3.234, 5.968], [2.9, 1.316, 1.466], [0.323, 4.58, 6.692], [3.863, 9.642, 0.086], [3.953, 3.79, 2.745], [0.314, 10.205, 1.691], [6.876, 7.983, 4.991], [1.649, 2.188, 4.902], [1.491, 9.659, 4.905], [2.116, 6.47, 4.757], [4.339, 10.224, 6.094], [6.937, 3.349, 8.28], [4.251, 8.914, 3.096], [9.968, 7.559, 5.237], [1.485, 9.64, 8.34], [8.843, 9.041, 8.131]]}}, "structure_relaxed_by_dft": {"cubic_cell_side_angstrom": 10.786, "positions_angstrom": {"Ge": [[1.368, 2.078, 8.528], [8.493, 7.084, 2.187], [9.544, 5.127, 9.378], [0.032, 7.263, 0.165], [0.787, 4.57, 3.204], [4.463, 5.369, 8.251], [7.91, 0.657, 10.211], [8.886, 10.55, 5.394], [8.612, 2.429, 3.728], [7.931, 4.894, 5.535], [5.903, 7.784, 9.32], [5.484, 1.323, 3.58]], "O": [[9.509, 6.861, 9.788], [7.053, 0.349, 0.895], [2.591, 9.042, 9.698], [3.145, 4.828, 9.267], [4.307, 8.169, 1.409], [1.82, 5.358, 6.261], [10.693, 8.671, 8.058], [3.121, 3.396, 0.91], [2.459, 9.663, 6.753], [7.324, 7.828, 8.364], [0.656, 2.762, 7.075], [0.753, 4.102, 1.559], [4.606, 10.679, 7.856], [3.142, 10.307, 1.802], [2.391, 2.142, 3.187], [1.061, 0.571, 5.225], [3.093, 2.135, 8.541], [5.427, 9.331, 10.003], [0.266, 5.113, 8.451], [1.083, 9.421, 3.077], [0.999, 1.079, 1.128], [3.855, 0.702, 10.568], [7.222, 1.469, 3.25], [6.74, 1.675, 9.327], [5.966, 6.688, 10.675], [2.56, 4.789, 3.581], [7.305, 5.853, 2.04], [8.329, 4.123, 4.007], [5.857, 7.798, 3.407], [0.465, 6.181, 3.865], [3.077, 2.584, 5.84], [5.479, 8.858, 5.864], [5.342, 2.438, 7.539], [8.578, 8.01, 6.272], [4.62, 1.907, 2.123], [7.031, 3.595, 6.323], [9.6, 2.455, 2.312], [8.528, 4.224, 8.296], [8.507, 10.489, 7.091], [10.101, 6.776, 1.685], [5.141, 3.22, 4.067], [5.173, 0.968, 5.312], [9.367, 1.583, 10.405], [5.574, 10.354, 2.983], [0.961, 3.048, 9.977], [3.336, 10.052, 4.436], [7.655, 8.515, 1.573], [5.915, 4.595, 8.93], [6.791, 6.201, 5.453], [4.603, 7.106, 8.309], [4.689, 5.239, 2.043], [8.454, 9.917, 9.601], [0.87, 0.428, 8.692], [9.218, 1.459, 5.057], [9.386, 10.467, 2.306], [7.648, 9.774, 4.392], [9.44, 4.254, 0.084], [4.413, 4.841, 6.582], [1.089, 7.797, 5.523], [10.243, 9.451, 5.075], [8.674, 7.348, 3.921], [0.246, 8.987, 0.303], [9.559, 5.524, 6.021], [3.327, 7.538, 4.034], [0.303, 3.539, 4.568], [1.452, 6.261, 0.061]], "Ti": [[5.696, 6.68, 1.669], [2.035, 4.502, 10.63], [4.652, 1.279, 8.899], [7.547, 10.185, 2.347], [10.294, 2.729, 0.684], [4.769, 3.168, 5.937], [2.897, 1.275, 1.42], [0.323, 4.571, 6.722], [3.84, 9.559, 0.081], [3.909, 3.752, 2.626], [0.273, 10.204, 1.686], [6.87, 7.977, 5.016], [1.643, 2.189, 4.843], [1.481, 9.62, 4.88], [2.151, 6.433, 4.751], [4.324, 10.206, 6.085], [6.922, 3.313, 8.227], [4.28, 8.941, 3.121], [9.959, 7.528, 5.239], [1.464, 9.551, 8.31], [8.801, 8.951, 8.114]]}}, "run_times": ["melt and quench on the learned potential PET-MAD-S 1.6 (with VASP's single points, to correct its pressure), 6 runs (99 to 102 atoms): 3,478 to 10,028 s each on 4 vCPUs (AMD EPYC, Intel Xeon).", "r²SCAN+rVV10 relaxation in VASP, 6 runs (99 to 102 atoms): 699 to 3,529 s each on 16 vCPUs (AMD EPYC).", "r²SCAN response to a field in VASP, 4 runs (99 to 102 atoms): 1,085 to 2,221 s each on 16 vCPUs (AMD EPYC).", "r²SCAN+rVV10 force constants in VASP, 4 runs (99 to 102 atoms): 646 to 1,833 s each on 16 vCPUs (AMD EPYC, Intel Xeon).", "r²SCAN+rVV10 elastic constants in VASP, 6 runs (99 to 102 atoms): 1,377 to 3,507 s each on 16 vCPUs (AMD EPYC, Intel Xeon).", "HSE06 levels in VASP, 4 runs (99 to 102 atoms): 189 to 385 s each on 16 vCPUs (AMD EPYC).", "r²SCAN optical spectrum in VASP, 4 runs (99 to 102 atoms): 520 to 898 s each on 16 vCPUs (AMD EPYC, Intel Xeon)."]}